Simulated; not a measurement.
{"formula": "Ca2AgGa", "space_group": "Amm2", "property": "optical response and colour of a metal", "method": {"name": "r²SCAN", "program": "dft", "known_error": "In our tests on 21 metals, its reflectance near 633 nm missed the measured one by 4 percentage points in the median, but by 19 to 28 in copper, TiN and AuAl₂, and in an earlier test by 38 in VN."}, "notes": ["The spectrum is that of independent particles, without local fields or spin–orbit coupling. The free electrons' damping isn't calculated, but taken as 0.1 eV. The transitions between bands are smeared by 0.1 eV, and their lifetimes, which would smooth peaks and dips, are left out.", "A reflectance is a flat surface's at normal incidence, and the colour is that of its mirror reflection in daylight. They and ε are means over polarisations. The film is free-standing and has that mean ε, and the sunlight is AM1.5G. The sphere is far smaller than the wavelength, and a value for a range is a mean over photon energy. The dip is the lowest clear local minimum from 390 to 750 nm, and its place is only rough.", "r²SCAN puts the filled d bands of Ag too high, so any transitions from them begin too low, in a true metal by some tenths of an eV.", "The lowest plasmon is taken as the first energy at which ε₁ rises through zero with an ε₂ under 2, or under 5 if that zero is sharp. The strongest peak of energy loss can lie far higher. Over 8 eV ε₁ often grazes zero, so the plasmon can be many eV wide, and another zero could have counted. Its energy hasn't been tested against measurement."], "structure": {"cell": {"a": 4.693, "b": 4.01, "c": 11.213}, "sites": [["Ca", "2a", 0, 0, 0], ["Ca", "2b", 0.5, 0, 0.2892], ["Ag", "2a", 0, 0, 0.7062], ["Ga", "2b", 0.5, 0, 0.5765]], "relaxed_in": "r²SCAN", "starting_structure": "a calculated one from the Materials Project"}, "values": {"unscreened_plasma_energy_of_free_electrons_eV": 4.26, "least_unscreened_plasma_energy_over_polarisations_eV": 3.41, "polarisation_of_plasmon_and_onset": "along b", "lowest_plasmon_eV": 10.8, "interband_onset_eV": null, "reflectance_percent": {"450 nm": 53, "550 nm": 53, "633 nm": 62, "650 nm": 63}, "permittivity_at_633_nm": {"ε1": -7.7, "ε2": 11}, "dip_in_reflectance": {"wavelength_nm": 400, "reflectance_percent": 48}, "interband_ε2": {"0.5 eV": 43, "0.75 eV": 33, "1 eV": 22, "1.25 eV": 19, "1.5 eV": 16, "2 eV": 9.8, "3 eV": 5.2, "5 eV": 3.4}, "plasmonic_quality_−ε1/ε2_at_633_nm": 0.7, "colour_CIELAB": {"L*": 79, "a*": 2, "b*": 1, "C*": 2}, "sunlight_absorbed_by_an_opaque_piece_percent": 37, "daylight_through_a_10_nm_film_percent": 38, "width_of_hyperbolic_range_eV": 0.0, "absorption_of_a_small_sphere_in_water_um2_per_um3": {"400 to 700 nm": 32, "700 to 1350 nm": 6.9}, "mean_interband_ε2_from_800_to_2500_nm": 26}, "ground_state": {"method": "r²SCAN", "program": "dft", "energy_above_hull_meV_per_atom": 46, "magnetic_order": "none"}, "notes_on_the_results": {"notes": ["The free electrons' plasma energy is 4.26 eV (4.5 along a, 4.7 along b and 3.4 along c). The plasmon is given for light polarised along b, where the crystal conducts best. That polarisation's ε₁ first rises through zero at 4.30 eV, but with an ε₂ of 2.8 that is too damped to count as a plasmon. With such a loss a zero counts only if its width is under a fifth of its energy, and this one's width is 2.96 eV. The lowest zero that is sharp, or has little loss, is the plasmon at 10.80 eV.", "Up to 8 eV, the mean ε₂ of the transitions between bands has a local peak of 5.2 at 5.3 eV. For light polarised along b, the ε₂ of the transitions between bands is already over 1 at 0.3 eV, the lowest energy that is looked at, so no onset is given. A clear window, in which it stays under 1 just above the plasmon, is looked for only where the plasmon lies under 5 eV.", "At 633 nm, depending on the polarisation, it reflects 66% along a, 58% along b and 62% along c, a contrast of 8 points.", "Between 0.5 and 5 eV, a small sphere of it in water absorbs with its most prominent peak at 3.60 eV, where its cross-section for each volume is 101 μm² per μm³ and ε is −3.0 + 2.7i for the polarisation that absorbs most. The sphere's plasmon needs ε₁ near −3.5 and a small ε₂.", "From 5.21 eV to 6.26 eV, ε₁ is negative for one polarisation and positive for another, and that is the widest of several such stretches. But to count as hyperbolic it has to be larger in size than ε₂ in both, and no such range is 0.05 eV wide. Within that stretch it comes nearest at 5.31 eV, where ε is −0.68 + 5.5i along a, 0.40 + 3.4i along b and 0.63 + 6.8i along c."]}, "run_times": {"this_property": ["r²SCAN single point with independent-particle optics (4 atoms, 576 k-points, 68 bands, k·p interpolation between the k-points): 70 s on 4 vCPUs (AMD EPYC)."]}}